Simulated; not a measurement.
{"formula": "Sc3Rh2Ge3", "space_group": "Cmcm", "property": "relaxed structure and formation energy", "method": {"name": "r²SCAN", "program": "dft", "known_error": "On alloys and other crystals with few anions or none in our tests, it missed measured formation enthalpies by 0.05 eV per atom and volumes by 1.5% on average. Its competing phases and elements may have used any of our builds. Put on one zero, their energies agreed within 0.13 meV per atom in nine of ten, but about one magnetic run in fifty ended in another state."}, "notes": ["The hull is built from a list of measured and predicted phases of these elements, in the same method. Most of those were relaxed by a learned potential and then loosely by DFT, which in a few left the potential's cell as it was.", "In our tests the cohesive energies of 22 transition metals missed by 0.4 eV per atom on average, and a compound carries its elements' errors in proportion.", "The states at the Fermi level are averaged over about 0.1 eV.", "A label such as Sc1 counts that element's sites, in the structure's order.", "The formation energy is relative to hcp Sc (ferromagnetic in r²SCAN, unlike the real metal; the moments lower that metal by about 40 meV per Sc atom), fcc Rh and diamond Ge.", "Our list of phases has no other structure of this formula, so none was compared."], "structure": {"cell": {"a": 4.083, "b": 10.357, "c": 13.265}, "sites": [["Sc", "4c", 0, 0.1576, 0.25], ["Sc", "8f", 0, 0.4224, 0.1123], ["Rh", "8f", 0, 0.2812, 0.5888], ["Ge", "4c", 0, 0.8552, 0.25], ["Ge", "8f", 0, 0.1078, 0.044]], "relaxed_in": "r²SCAN", "before_relaxation": {"source": "a guess, made by putting other elements into a structure that a learned potential had relaxed, and scaling its cell", "space_group": "Cmcm", "cell": {"a": 4.2, "b": 9.954, "c": 13.606}, "sites": [["Sc", "4c", 0, 0.1503, 0.25], ["Sc", "8f", 0, 0.4198, 0.1118], ["Rh", "8f", 0, 0.2989, 0.6067], ["Ge", "4c", 0, 0.8597, 0.25], ["Ge", "8f", 0, 0.1226, 0.0339]]}}, "values": {"formation_energy_eV_per_atom": -0.985, "energy_above_hull_meV_per_atom": 30, "cohesive_energy_eV_per_atom": 5.31, "band_gap_eV": 0.0, "states_at_fermi_level_per_eV_per_atom": 0.46, "unenhanced_sommerfeld_coefficient_mJ_per_K2_per_mol_of_atoms": 1.08, "density_g_per_cm3": 6.61, "volume_Å3_per_atom": 17.53, "magnetic_order": "none", "dimensions_of_bonding": 3, "is_polar": false, "nearest_neighbours_Å": {"Rh–Ge": 2.42, "Sc–Ge": 2.78}, "neighbours": {"Sc1": "5 Ge (2 at 2.78, 2 at 2.89 and 1 at 3.13 Å), 4 Rh at 3.02 Å and 6 Sc (2 at 3.30 and 4 at 3.67 Å)", "Sc2": "6 Ge (2 at 2.83, 2 at 2.93 and 2 at 2.95 Å), 4 Rh (2 at 2.95, 1 at 3.04 and 1 at 3.09 Å) and 5 Sc at 3.30 to 3.67 Å [1 more Ge at 3.38 Å]", "Rh": "4 Ge (2 at 2.42, 1 at 2.52 and 1 at 2.56 Å) and 6 Sc at 2.95 to 3.09 Å", "Ge1": "2 Rh at 2.56 Å (113° apart) and 7 Sc (4 at 2.83, 2 at 2.89 and 1 at 3.13 Å)", "Ge2": "3 Rh (2 at 2.42 and 1 at 2.52 Å), 1 Ge at 2.52 Å and 5 Sc (1 at 2.78, 2 at 2.93 and 2 at 2.95 Å)"}, "shortest_distances_of_other_pairs_Å": {"Rh–Rh": 3.18}, "lowest_mixture_of_other_formulas": [{"formula": "ScRhGe", "space_group": "P-62m", "share_of_atoms": 0.75, "formation_energy_eV_per_atom": -1.055, "structure_is_from": "the Materials Project"}, {"formula": "ScGe", "space_group": "Cmcm", "share_of_atoms": 0.25, "formation_energy_eV_per_atom": -0.895, "structure_is_from": "the Materials Project"}], "energy_above_that_mixture_meV_per_atom": 30}, "notes_on_the_results": {"notes": ["DFT reaches this structure both by itself and after a learned potential has taken the relaxation's first steps. No distortion of lower symmetry was looked for, except any that an order of spins or orbitals brings, so the crystal may be unstable against one.", "The relaxed crystal is itself among the listed phases, one built by analogy.", "No lower state came from starting with parallel or opposed spins."]}, "run_times": {"relaxation_and_ground_state": ["The learned potential PET-MAD, first guess at the structure, which DFT may not use (16 atoms): 12 s on 4 vCPUs (Intel Xeon).", "r²SCAN single point, 3 runs (16 atoms): from 23 s to 39 s (both of those: 40 k-points, spin-polarised) on 4 vCPUs, summing to 93 s.", "r²SCAN single point, 9 runs: from 9 s (16 atoms, 180 k-points, spin-polarised, light settings) to 31 s (32 atoms, 90 k-points, spin-polarised, light settings) on 16 vCPUs, summing to 2.8 min.", "r²SCAN relaxation, 2 runs (16 atoms): 13 s (180 k-points, 5 steps) and 14 s (54 k-points, 8 steps) on 16 vCPUs.", "r²SCAN single point with band energies (16 atoms, 160 k-points, bands at 147 k-points): 20 s on 16 vCPUs (AMD EPYC).", "Together these used 64 vCPU-minutes."]}}